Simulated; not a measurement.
{"material": "amorphous SiO₂/largely crystalline HfO₂ with an oxide layer of 50% Al and 50% Ca", "family": "dipole layers between amorphous silica and largely crystalline hafnia", "design": {"dopant": "Ca", "codopant": "Al", "share": 50}, "added_cations_1e14_per_cm2": {"Al": 3.63, "Ca": 3.63}, "method": "Learned potentials made this structure. NEP89 quenched the two films, and PET-MAD relaxed them, and then, with every mass set to 25 u, melted the middle of the stack at 5000 K, held it at 3200 K for 4.5 ps, cooled it to 1400 K in 9 ps and then to 100 K, and relaxed it. r²SCAN at 500 eV (PAW, Γ point, dipole correction) then relaxed it for up to 12 steps, towards 0.12 eV/Å. Atoms tagged 0 stayed where the potentials put them, and those tagged 2 moved as one body. The undoped stacks' and crystalline oxides' values were calculated beforehand in the DFT code, with the same PAW files. A threshold shift is the vacuum step of a blank, which is the same stack with a layer of HfO₂, less this stack's.", "check_against_measurements": "This method missed its check: for six elements, differences between mean shifts were 0.32 V off, where 0.25 was allowed and predicting no change gives 0.44. That supports a large change's direction, and not its size. The other quantities are unchecked. Measured with Al alone, in other stacks: +40 mV for each 10¹⁴/cm² (Suarez-Segovia et al., IEEE Electron Device Letters), and +0.12 V for 0.56 nm of its oxide (Zheng et al., IEEE Transactions on Electron Devices, 2022). No measured shift was compared for Ca.", "limits": "There is no silicon channel, gate metal or fixed charge, and the layer was put at the interface by hand. The potentials have no explicit long-range electrostatics. PET-MAD's energies favour large dipoles more than r²SCAN's do, so it probably exaggerates differences between layers. The slab's free faces can set its gap. The melt's height is fixed by an assumed volume for each oxide, which the added thickness mostly repeats.", "note": "This is one small glass. Its step scatters from glass to glass by 0.6 to 1.2 V, depending on the layer, so only the mean of many is a prediction. A state's shares are as the DFT code divides it among the atoms, and another division would give other shares.", "zero_of_the_shifts": "The blank only adds HfO₂ to HfO₂, which should shift nothing, yet its vacuum step lies 0.26 ± 0.05 V from that of the stack with no layer, for an unknown cause. So the zero of these shifts is unsure by about that much, and those from the blank were mostly more negative than the measured ones.", "threshold_shift_of_all_cells_V": {"mean": -0.407, "standard_error": 0.08, "cells": 128, "mean_from_the_stack_with_no_layer": -0.143}, "r2SCAN": {"vacuum_step_hafnia_less_silica_eV": -1.667, "slab_gap_eV": 3.988, "highest_filled_state_shares": {"O": 0.94, "Si": 0.04, "Hf": 0.0, "Al": 0.0, "Ca": 0.02}, "lowest_empty_state_shares": {"O": 0.4, "Si": 0.0, "Hf": 0.59, "Al": 0.0, "Ca": 0.0}, "threshold_shift_V": 0.097, "largest_force_left_eV_per_angstrom": 0.145, "dopants": {"Al": {"effective_coordination_number": 4.19, "oxygen_bond_angstrom": 1.787, "share_of_its_oxygens_on_Si": 0.64, "share_of_its_oxygens_on_Hf": 0.29}, "Ca": {"effective_coordination_number": 3.96, "oxygen_bond_angstrom": 2.311, "share_of_its_oxygens_on_Si": 0.71, "share_of_its_oxygens_on_Hf": 0.29}}, "Si_O_Si_bridges": 41, "oxygens_on_one_Si": 14, "O_O_bonds": 0}, "structure_from_the_learned_potentials": {"cell_angstrom": [10.5, 10.5, 29.0], "elements": "O Si Si O O Si Si O O Si O O O O O O Si Si O O O O O Si O O O O O Si O O Si Si Si O O O O O Si O Si O O Si O Si O O O O O O Si Si Si O Si O Si O O O O O Si Si Si O O O O O O O Hf O O Hf Hf O Hf O Hf O O Hf O O O Hf O O Hf O Hf O O Hf O O O O Hf O O O Hf Hf O O O Hf O Hf O Hf O O O Hf O Hf O Hf O O O Hf O O Hf O O Hf O Hf O O O Hf O O O Al Ca Al O O Al O Al Ca Ca O Ca O O O O O", "tags": "011101101001001000001100111100000101100011010011010001100011010011011000122121121211212112122221111211222212211222212111211221121211122122112122111111111111111111", "positions_angstrom": [[3.617, 1.126, 7.6], [9.977, 1.624, 12.14], [7.592, 1.402, 14.156], [7.278, 0.688, 9.932], [2.63, 7.328, 5.773], [6.714, 4.71, 11.16], [2.845, 3.46, 13.546], [6.095, 4.151, 6.01], [8.977, 7.948, 17.845], [1.507, 3.139, 6.396], [9.418, 0.23, 6.227], [2.199, 8.365, 10.294], [2.141, 4.634, 6.157], [0.182, 6.115, 6.219], [6.052, 3.311, 10.499], [10.441, 2.784, 6.064], [6.279, 2.517, 6.2], [1.749, 6.162, 6.549], [7.219, 9.412, 7.079], [8.988, 1.961, 8.15], [3.18, 10.201, 12.134], [9.822, 3.234, 12.273], [2.459, 2.173, 5.499], [8.832, 9.543, 7.18], [7.702, 5.659, 14.937], [4.693, 8.416, 11.232], [9.223, 7.138, 11.436], [2.684, 7.644, 12.799], [9.32, 8.074, 6.783], [2.61, 7.685, 8.869], [4.846, 8.746, 6.54], [6.202, 2.205, 7.799], [6.778, 5.261, 7.001], [6.537, 9.771, 14.504], [9.443, 6.507, 7.155], [9.737, 1.188, 10.615], [7.274, 2.897, 14.676], [1.699, 2.822, 7.991], [9.465, 6.393, 8.786], [7.808, 2.2, 5.749], [0.44, 4.356, 11.996], [5.884, 6.082, 10.806], [3.26, 8.761, 6.316], [0.269, 5.069, 10.573], [5.09, 1.649, 5.484], [9.194, 1.832, 6.525], [2.984, 1.607, 10.112], [3.094, 8.644, 11.643], [9.324, 9.931, 8.678], [8.201, 4.877, 10.615], [3.969, 6.852, 9.182], [2.619, 8.9, 7.794], [6.53, 4.688, 8.5], [8.88, 1.142, 13.244], [6.766, 4.475, 14.394], [3.077, 2.262, 8.627], [6.088, 8.315, 7.446], [6.265, 6.781, 6.956], [9.396, 5.998, 10.363], [0.425, 5.465, 13.149], [3.602, 1.123, 5.969], [0.937, 1.09, 12.543], [8.343, 5.433, 6.656], [1.749, 6.509, 8.157], [7.272, 8.406, 14.175], [6.596, 4.503, 12.762], [5.746, 3.326, 8.877], [8.755, 0.83, 9.363], [5.208, 7.346, 10.099], [5.972, 8.356, 9.079], [3.092, 10.142, 5.466], [4.138, 3.494, 8.727], [3.62, 2.124, 12.985], [0.316, 7.902, 21.51], [0.365, 9.653, 23.465], [9.413, 9.687, 19.615], [1.731, 9.651, 21.99], [3.694, 7.94, 18.06], [5.104, 9.448, 15.126], [6.98, 2.644, 22.009], [10.497, 7.904, 19.356], [5.568, 0.899, 21.52], [7.971, 2.679, 18.266], [6.667, 4.389, 17.884], [9.572, 4.395, 23.101], [9.133, 0.956, 17.844], [8.424, 9.649, 23.53], [0.033, 4.422, 19.398], [1.457, 2.655, 19.858], [8.091, 4.394, 21.722], [3.89, 4.366, 17.534], [6.98, 6.145, 22.008], [3.166, 9.649, 23.525], [8.426, 6.148, 23.53], [1.731, 2.65, 21.988], [6.744, 9.572, 19.774], [5.26, 7.912, 19.371], [4.146, 2.725, 19.575], [7.554, 0.289, 15.385], [6.983, 9.646, 22.004], [1.436, 9.605, 19.723], [4.241, 9.744, 19.611], [5.61, 2.644, 23.481], [5.564, 4.394, 21.522], [1.73, 6.151, 21.99], [2.846, 7.901, 21.706], [9.122, 4.404, 17.859], [8.094, 7.896, 21.717], [9.57, 7.897, 23.1], [5.336, 4.392, 19.37], [6.728, 6.15, 19.841], [5.566, 7.89, 21.522], [8.424, 2.644, 23.534], [9.572, 0.898, 23.099], [5.61, 6.143, 23.481], [2.754, 9.822, 18.11], [0.314, 4.4, 21.509], [5.285, 0.958, 19.374], [1.178, 7.578, 17.724], [9.4, 6.177, 19.639], [0.367, 2.65, 23.466], [2.646, 2.67, 18.183], [6.671, 0.971, 17.95], [4.313, 4.398, 23.103], [5.609, 9.647, 23.471], [2.695, 6.099, 18.225], [1.426, 6.171, 19.861], [2.848, 0.899, 21.704], [9.413, 2.667, 19.69], [4.313, 7.897, 23.103], [4.203, 6.056, 19.595], [6.467, 7.698, 17.709], [0.055, 0.93, 19.38], [2.844, 4.403, 21.706], [0.366, 6.148, 23.467], [7.98, 9.76, 18.179], [0.319, 0.904, 21.508], [4.314, 0.897, 23.101], [1.402, 1.028, 17.891], [6.706, 2.69, 19.873], [8.097, 0.897, 21.714], [7.943, 6.126, 18.208], [3.167, 2.65, 23.517], [3.167, 6.152, 23.522], [3.088, 5.083, 13.793], [3.662, 4.71, 15.674], [5.572, 0.474, 11.109], [1.804, 6.417, 13.647], [2.807, 3.146, 15.19], [6.365, 0.544, 13.351], [2.479, 1.346, 11.764], [1.428, 4.375, 17.944], [1.756, 7.798, 16.054], [5.807, 7.184, 15.502], [3.359, 0.238, 14.603], [1.862, 3.539, 12.196], [9.131, 7.059, 13.648], [2.375, 9.424, 16.143], [3.894, 0.992, 17.758], [2.932, 6.344, 16.079], [0.788, 7.389, 14.722], [5.337, 4.792, 15.125]]}, "structure_after_r2SCAN": {"cell_angstrom": [10.5, 10.5, 29.0], "elements": "O Si Si O O Si Si O O Si O O O O O O Si Si O O O O O Si O O O O O Si O O Si Si Si O O O O O Si O Si O O Si O Si O O O O O O Si Si Si O Si O Si O O O O O Si Si Si O O O O O O O Hf O O Hf Hf O Hf O Hf O O Hf O O O Hf O O Hf O Hf O O Hf O O O O Hf O O O Hf Hf O O O Hf O Hf O Hf O O O Hf O Hf O Hf O O O Hf O O Hf O O Hf O Hf O O O Hf O O O Al Ca Al O O Al O Al Ca Ca O Ca O O O O O", "tags": "011101101001001000001100111100000101100011010011010001100011010011011000122121121211212112122221111211222212211222212111211221121211122122112122111111111111111111", "positions_angstrom": [[3.617, 1.126, 7.6], [10.012, 1.574, 12.12], [7.632, 1.386, 14.103], [7.271, 0.724, 9.902], [2.63, 7.328, 5.773], [6.782, 4.695, 11.123], [2.855, 3.432, 13.214], [6.095, 4.151, 6.01], [8.778, 8.115, 17.065], [1.507, 3.139, 6.396], [9.418, 0.23, 6.227], [2.214, 8.329, 10.316], [2.141, 4.634, 6.157], [0.182, 6.115, 6.219], [6.05, 3.33, 10.505], [10.441, 2.784, 6.064], [6.279, 2.517, 6.2], [1.749, 6.162, 6.549], [7.219, 9.412, 7.079], [8.988, 1.961, 8.15], [3.222, 10.178, 12.056], [9.805, 3.181, 12.193], [2.459, 2.173, 5.499], [8.832, 9.543, 7.18], [7.655, 5.706, 15.048], [4.734, 8.395, 11.219], [9.172, 7.084, 11.383], [2.844, 7.599, 12.82], [9.32, 8.074, 6.783], [2.61, 7.685, 8.869], [4.846, 8.746, 6.54], [6.202, 2.205, 7.799], [6.778, 5.261, 7.001], [6.445, 9.76, 14.158], [9.443, 6.507, 7.155], [9.745, 1.112, 10.614], [7.309, 2.872, 14.741], [1.699, 2.822, 7.991], [9.465, 6.393, 8.786], [7.808, 2.2, 5.749], [0.432, 4.286, 11.92], [5.934, 6.072, 10.812], [3.26, 8.761, 6.316], [0.286, 5.074, 10.541], [5.09, 1.649, 5.484], [9.194, 1.832, 6.525], [2.999, 1.519, 10.048], [3.138, 8.617, 11.644], [9.324, 9.931, 8.678], [8.241, 4.8, 10.506], [3.969, 6.852, 9.182], [2.619, 8.9, 7.794], [6.53, 4.688, 8.5], [8.97, 1.13, 13.295], [6.809, 4.494, 14.37], [3.077, 2.262, 8.627], [6.088, 8.315, 7.446], [6.265, 6.781, 6.956], [9.401, 5.952, 10.323], [0.495, 5.285, 13.162], [3.602, 1.123, 5.969], [0.97, 1.045, 12.522], [8.343, 5.433, 6.656], [1.749, 6.509, 8.157], [7.013, 8.365, 13.7], [6.886, 4.531, 12.742], [5.746, 3.326, 8.877], [8.755, 0.826, 9.353], [5.227, 7.318, 10.089], [5.972, 8.356, 9.079], [3.092, 10.142, 5.466], [4.138, 3.494, 8.727], [3.691, 2.124, 12.751], [0.087, 8.051, 20.794], [0.136, 9.802, 22.748], [9.196, 9.845, 18.874], [1.501, 9.801, 21.274], [3.558, 8.054, 17.299], [5.01, 9.578, 14.8], [6.75, 2.794, 21.292], [10.215, 8.056, 18.657], [5.339, 1.049, 20.804], [7.775, 2.82, 17.574], [6.471, 4.472, 17.223], [9.342, 4.545, 22.384], [8.962, 1.134, 17.133], [8.194, 9.798, 22.814], [-0.185, 4.555, 18.669], [1.24, 2.817, 19.133], [7.862, 4.544, 21.005], [3.729, 4.616, 16.982], [6.75, 6.295, 21.292], [2.937, 9.799, 22.808], [8.196, 6.298, 22.814], [1.501, 2.8, 21.271], [6.537, 9.699, 19.01], [5.115, 8.025, 18.645], [3.929, 2.848, 18.839], [7.544, 0.072, 15.165], [6.753, 9.796, 21.288], [1.209, 9.763, 19.076], [4.037, 9.874, 18.916], [5.38, 2.794, 22.764], [5.335, 4.544, 20.806], [1.5, 6.301, 21.274], [2.616, 8.051, 20.99], [8.964, 4.464, 17.129], [7.865, 8.046, 21.0], [9.34, 8.047, 22.384], [5.135, 4.556, 18.694], [6.517, 6.292, 19.087], [5.336, 8.04, 20.805], [8.195, 2.794, 22.817], [9.342, 1.048, 22.383], [5.381, 6.292, 22.764], [2.544, 9.929, 17.513], [0.085, 4.549, 20.792], [5.084, 1.101, 18.658], [1.034, 7.846, 17.111], [9.179, 6.306, 18.813], [0.137, 2.8, 22.749], [2.435, 2.814, 17.458], [6.464, 1.147, 17.25], [4.083, 4.548, 22.386], [5.38, 9.796, 22.755], [2.484, 6.284, 17.615], [1.187, 6.326, 19.165], [2.619, 1.048, 20.988], [9.195, 2.806, 19.024], [4.084, 8.047, 22.386], [3.97, 6.236, 18.977], [6.242, 7.745, 16.956], [-0.159, 1.086, 18.681], [2.614, 4.553, 20.99], [0.136, 6.298, 22.75], [7.797, 9.934, 17.392], [0.09, 1.054, 20.792], [4.085, 1.047, 22.384], [1.228, 1.157, 17.226], [6.475, 2.822, 19.184], [7.867, 1.047, 20.997], [7.738, 6.224, 17.313], [2.938, 2.799, 22.8], [2.938, 6.301, 22.805], [3.177, 5.018, 13.359], [3.585, 4.79, 15.196], [5.512, 0.37, 10.952], [1.793, 6.394, 13.554], [2.727, 3.175, 14.884], [6.413, 0.668, 13.185], [2.471, 1.254, 11.666], [1.256, 4.55, 17.242], [1.534, 8.093, 15.445], [5.269, 7.336, 14.921], [3.471, 0.651, 14.585], [1.832, 3.415, 11.933], [8.993, 7.096, 13.514], [2.215, 9.648, 15.528], [3.707, 1.106, 17.002], [2.658, 6.448, 15.348], [0.558, 7.564, 14.193], [5.286, 4.814, 14.785]]}, "run_times": ["melt and quench of 2 cells with the learned potential PET-MAD, 64 runs (162 atoms): 1,917 to 4,628 s each on 4 vCPUs (AMD EPYC, Intel Xeon).", "r²SCAN relaxation, 128 runs (162 atoms): 103 to 1,247 s each on 16 vCPUs (AMD EPYC, Intel Xeon).", "HSE06 single point, 4 runs (162 atoms): 404 to 486 s each on 16 vCPUs (AMD EPYC)."]}